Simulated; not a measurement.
{"material": "Ge/In₀.₂₅Ga₀.₇₅As₀.₆₂₅P₀.₃₇₅ on Ge(110)", "family": "junctions between semiconductors of different families", "design": {"substrate": "Ge", "face": "110", "first": "Ge", "second": "In0.25Ga0.75As0.625P0.375"}, "junction": "Ge/In₀.₂₅Ga₀.₇₅As₀.₆₂₅P₀.₃₇₅ on Ge(110)", "substrate": "Ge", "face": "110", "method": "VASP. Each layer is strained to the substrate's lattice and relaxed in r²SCAN+rVV10. Its band edges are HSE06's, plus the shift that spin–orbit coupling gives the valence edge in r²SCAN. A superlattice of the two, relaxed in r²SCAN, lines them up. An alloy's conduction edge is the centre of its lowest unfolded valley. Its valence edge comes from the centre of its cell's three top levels, split again by the standard three-band formula, with its parents' calculated splitting under this strain and the cell's own strength of spin–orbit coupling.", "check_against_measurements": {"summary": "Against 14 measured junctions between families, the barrier for holes missed by 0.38 eV on average and by up to 0.75. Ten have germanium or its tin alloy as one side, six of them from one laboratory, and all ten steps came out too large in size. Only two join a III–V to a II–VI, and both came out about 0.2 eV too small. The other two, with silicon and copper chloride, came out 0.6 eV too small, and silicon-rich layers were left out of these rules after that was seen. Ten were measured on (001), where the offset depends on the interface's make-up, and all were calculated on (110). Barriers for electrons missed by 0.34 on average, their changes were no better than predicting none, and the gaps weren't scored.", "properties": {"barrier for holes": {"bar": "missed, with values 0.38 eV off on average against a bar of 0.34, though its error in a change is 0.17 where predicting no change has 0.49", "least_change_taken_as_resolved": "0.65 eV"}}, "failed": {"barrier for electrons": "an error in a change of 0.34 eV, against a bar of 0.17 and 0.33 for predicting no change"}}, "limits": "The atoms are at rest and the interfaces abrupt. Each layer is taken as coherent and uniform, whether or not it could be grown so. This method's gaps are mostly too small, by up to about 0.3 eV in cubic III–V compounds, 0.5 in cubic II–VI ones and 0.9 in ZnO, so it can close a narrow gap that is really open. Real interfaces between families mix and dope each other, which is left out. Against the centre of the top levels in cells of 256 atoms, in r²SCAN without spin–orbit coupling, an alloy's valence edge was mostly within 0.04 eV, but up to 0.12 too low in alloys of very unlike anions, whose highest, partly localised level lay up to 0.18 above it. The small cell also mixes the valleys, so the conduction edge can lie 0.3 eV above the cell's lowest level, and is then uncertain by about 0.1.", "definition": "A barrier is the step in energy that a carrier meets in passing from the first layer into the second, as the mean of the superlattice's two interfaces. For electrons it is the second layer's conduction edge less the first's, and for holes the first layer's valence edge less the second's.", "barriers_eV": {"HSE06": {"electrons": 0.024, "holes": 0.641}, "HSE06 with spin–orbit coupling": {"electrons": 0.024, "holes": 0.661}}, "alignment_as_calculated": "of type I, with both carriers in the first layer, though its smaller barrier is near enough to zero for the method's error to change the type", "first_layer": {"material": "Ge", "cell": "four atoms", "unstrained_a_by_Vegards_law_A": 5.65, "mean_strain_in_plane_percent": 0.0, "strain_along_growth_axis_percent": -0.0, "mean_tensile_stress_in_plane_GPa": -0.1, "mean_bond_lengths_A": {"Ge–Ge": 2.447}, "band_gap_eV": {"HSE06": 0.812, "HSE06 with spin–orbit coupling": 0.716}, "HSE06_valleys_above_conduction_edge_eV": {"L": [-0.0, -0.0, 0.0, 0.0], "Γ": [0.09], "Δ": [0.24, 0.24, 0.24], "X": [0.44, 0.44, 0.44]}, "r2SCAN_splitting_of_top_two_valence_bands_eV": 0.0, "structure_before_relaxing": {"cell_A": [[3.995, 0.0, 0.0], [0.0, 5.65, 0.0], [0.0, 0.0, 3.995]], "symbols": ["Ge", "Ge", "Ge", "Ge"], "positions_A": [[0.0, 0.0, 0.999], [0.0, 1.412, 2.996], [1.998, 2.825, 2.996], [1.998, 4.238, 0.999]]}, "structure_after_relaxing": {"cell_A": [[3.995, 0.0, 0.0], [0.0, 5.65, 0.0], [0.0, 0.0, 3.995]], "symbols": ["Ge", "Ge", "Ge", "Ge"], "positions_A": [[0.0, 0.0, 0.999], [0.0, 1.412, 2.996], [1.998, 2.825, 2.996], [1.998, 4.238, 0.999]]}}, "second_layer": {"material": "In0.25Ga0.75As0.625P0.375", "cell": "one special quasirandom structure of 32 atoms", "unstrained_a_by_Vegards_law_A": 5.68, "mean_strain_in_plane_percent": -0.53, "strain_along_growth_axis_percent": 0.24, "mean_tensile_stress_in_plane_GPa": -0.9, "mean_bond_lengths_A": {"Ga–As": 2.443, "Ga–P": 2.386, "In–As": 2.585, "In–P": 2.506}, "band_gap_eV": {"HSE06": 1.477, "HSE06 with spin–orbit coupling": 1.401}, "HSE06_valleys_above_conduction_edge_eV": {"Γ": [0.0], "L": [0.43, 0.42, 0.32, 0.33], "Δ": [0.6, 0.6, 0.47], "X": [0.58, 0.58, 0.47]}, "splitting_of_top_two_valence_bands_from_its_parents_under_this_strain_eV": 0.039, "small_cells_own_highest_level_above_the_valence_edge_eV": -0.005, "structure_before_relaxing": {"cell_A": [[7.99, 0.0, 0.0], [0.0, 11.3, 0.0], [0.0, 0.0, 8.058]], "symbols": ["Ga", "As", "Ga", "As", "In", "P", "In", "As", "Ga", "As", "Ga", "As", "In", "As", "Ga", "As", "Ga", "P", "Ga", "As", "Ga", "P", "In", "As", "Ga", "As", "Ga", "P", "Ga", "P", "Ga", "P"], "positions_A": [[0.0, 0.0, 1.007], [0.0, 1.412, 3.022], [1.998, 2.825, 3.022], [1.998, 4.238, 1.007], [0.0, 0.0, 5.036], [0.0, 1.412, 7.051], [1.998, 2.825, 7.051], [1.998, 4.238, 5.036], [0.0, 5.65, 1.007], [0.0, 7.062, 3.022], [1.998, 8.475, 3.022], [1.998, 9.888, 1.007], [0.0, 5.65, 5.036], [0.0, 7.062, 7.051], [1.998, 8.475, 7.051], [1.998, 9.888, 5.036], [3.995, 0.0, 1.007], [3.995, 1.412, 3.022], [5.993, 2.825, 3.022], [5.993, 4.238, 1.007], [3.995, 0.0, 5.036], [3.995, 1.412, 7.051], [5.993, 2.825, 7.051], [5.993, 4.238, 5.036], [3.995, 5.65, 1.007], [3.995, 7.062, 3.022], [5.993, 8.475, 3.022], [5.993, 9.888, 1.007], [3.995, 5.65, 5.036], [3.995, 7.062, 7.051], [5.993, 8.475, 7.051], [5.993, 9.888, 5.036]]}, "structure_after_relaxing": {"cell_A": [[7.99, 0.0, 0.0], [0.0, 11.3, 0.0], [0.0, 0.0, 8.052]], "symbols": ["Ga", "As", "Ga", "As", "In", "P", "In", "As", "Ga", "As", "Ga", "As", "In", "As", "Ga", "As", "Ga", "P", "Ga", "As", "Ga", "P", "In", "As", "Ga", "As", "Ga", "P", "Ga", "P", "Ga", "P"], "positions_A": [[-0.052, -0.061, 1.0], [-0.008, 1.473, 2.924], [2.092, 2.787, 2.982], [2.022, 4.326, 1.08], [-0.043, -0.051, 5.038], [-0.013, 1.29, 7.152], [2.034, 2.73, 7.086], [2.107, 4.205, 4.961], [-0.007, 5.712, 1.04], [-0.019, 7.22, 2.936], [2.034, 8.504, 2.99], [2.024, 9.908, 1.009], [-0.003, 5.689, 5.006], [-0.016, 7.17, 7.133], [2.076, 8.457, 7.079], [2.101, 9.807, 5.033], [4.044, -0.017, 1.028], [4.015, 1.358, 2.997], [5.91, 2.803, 2.982], [5.969, 4.328, 1.083], [4.043, -0.027, 4.999], [4.013, 1.186, 7.048], [5.96, 2.759, 7.084], [5.885, 4.209, 4.957], [4.001, 5.742, 0.98], [4.007, 7.098, 3.008], [5.946, 8.571, 2.994], [5.961, 9.898, 1.011], [4.001, 5.729, 5.057], [4.008, 7.069, 7.057], [5.908, 8.526, 7.074], [5.886, 9.803, 5.03]]}}, "superlattice_before_relaxing": {"cell_A": [[7.99, 0.0, 0.0], [0.0, 11.3, 0.0], [0.0, 0.0, 32.085]], "symbols": ["Ge", "Ge", "Ge", "Ge", "Ge", "Ge", "Ge", "Ge", "Ge", "Ge", "Ge", "Ge", "Ge", "Ge", "Ge", "Ge", "Ge", "Ge", "Ge", "Ge", "Ge", "Ge", "Ge", "Ge", "Ge", "Ge", "Ge", "Ge", "Ge", "Ge", "Ge", "Ge", "Ge", "Ge", "Ge", "Ge", "Ge", "Ge", "Ge", "Ge", "Ge", "Ge", "Ge", "Ge", "Ge", "Ge", "Ge", "Ge", "Ge", "Ge", "Ge", "Ge", "Ge", "Ge", "Ge", "Ge", "Ge", "Ge", "Ge", "Ge", "Ge", "Ge", "Ge", "Ge", "Ga", "As", "Ga", "As", "In", "P", "In", "As", "Ga", "As", "Ga", "As", "In", "As", "Ga", "As", "Ga", "P", "Ga", "As", "Ga", "P", "In", "As", "Ga", "As", "Ga", "P", "Ga", "P", "Ga", "P", "Ga", "As", "Ga", "As", "In", "P", "In", "As", "Ga", "As", "Ga", "As", "In", "As", "Ga", "As", "Ga", "P", "Ga", "As", "Ga", "P", "In", "As", "Ga", "As", "Ga", "P", "Ga", "P", "Ga", "P"], "positions_A": [[7.99, 0.0, 0.999], [7.99, 1.412, 2.996], [1.998, 2.825, 2.996], [1.998, 4.238, 0.999], [7.99, 0.0, 4.994], [7.99, 1.412, 6.992], [1.998, 2.825, 6.992], [1.998, 4.238, 4.994], [7.99, 0.0, 8.989], [7.99, 1.412, 10.987], [1.998, 2.825, 10.987], [1.998, 4.238, 8.989], [7.99, 0.0, 12.984], [7.99, 1.412, 14.982], [1.998, 2.825, 14.982], [1.998, 4.238, 12.984], [7.99, 5.65, 0.999], [7.99, 7.062, 2.996], [1.998, 8.475, 2.996], [1.998, 9.888, 0.999], [7.99, 5.65, 4.994], [7.99, 7.062, 6.992], [1.998, 8.475, 6.992], [1.998, 9.888, 4.994], [7.99, 5.65, 8.989], [7.99, 7.062, 10.987], [1.998, 8.475, 10.987], [1.998, 9.888, 8.989], [7.99, 5.65, 12.984], [7.99, 7.062, 14.982], [1.998, 8.475, 14.982], [1.998, 9.888, 12.984], [3.995, 0.0, 0.999], [3.995, 1.412, 2.996], [5.993, 2.825, 2.996], [5.993, 4.238, 0.999], [3.995, 0.0, 4.994], [3.995, 1.412, 6.992], [5.993, 2.825, 6.992], [5.993, 4.238, 4.994], [3.995, 0.0, 8.989], [3.995, 1.412, 10.987], [5.993, 2.825, 10.987], [5.993, 4.238, 8.989], [3.995, 0.0, 12.984], [3.995, 1.412, 14.982], [5.993, 2.825, 14.982], [5.993, 4.238, 12.984], [3.995, 5.65, 0.999], [3.995, 7.062, 2.996], [5.993, 8.475, 2.996], [5.993, 9.888, 0.999], [3.995, 5.65, 4.994], [3.995, 7.062, 6.992], [5.993, 8.475, 6.992], [5.993, 9.888, 4.994], [3.995, 5.65, 8.989], [3.995, 7.062, 10.987], [5.993, 8.475, 10.987], [5.993, 9.888, 8.989], [3.995, 5.65, 12.984], [3.995, 7.062, 14.982], [5.993, 8.475, 14.982], [5.993, 9.888, 12.984], [7.939, 11.239, 16.981], [7.983, 1.473, 18.904], [2.092, 2.787, 18.962], [2.022, 4.326, 17.06], [7.947, 11.249, 21.019], [7.977, 1.29, 23.132], [2.034, 2.73, 23.067], [2.107, 4.205, 20.941], [7.983, 5.712, 17.02], [7.972, 7.22, 18.916], [2.034, 8.504, 18.971], [2.024, 9.908, 16.99], [7.987, 5.689, 20.986], [7.974, 7.17, 23.114], [2.076, 8.457, 23.059], [2.101, 9.807, 21.014], [4.044, 11.283, 17.008], [4.015, 1.358, 18.978], [5.91, 2.803, 18.963], [5.969, 4.328, 17.063], [4.043, 11.273, 20.979], [4.013, 1.186, 23.028], [5.96, 2.759, 23.065], [5.885, 4.209, 20.937], [4.001, 5.742, 16.96], [4.007, 7.098, 18.989], [5.946, 8.571, 18.974], [5.961, 9.898, 16.992], [4.001, 5.729, 21.038], [4.008, 7.069, 23.037], [5.908, 8.526, 23.055], [5.886, 9.803, 21.011], [7.939, 11.239, 25.033], [7.983, 1.473, 26.956], [2.092, 2.787, 27.014], [2.022, 4.326, 25.113], [7.947, 11.249, 29.071], [7.977, 1.29, 31.185], [2.034, 2.73, 31.119], [2.107, 4.205, 28.993], [7.983, 5.712, 25.073], [7.972, 7.22, 26.968], [2.034, 8.504, 27.023], [2.024, 9.908, 25.042], [7.987, 5.689, 29.039], [7.974, 7.17, 31.166], [2.076, 8.457, 31.112], [2.101, 9.807, 29.066], [4.044, 11.283, 25.06], [4.015, 1.358, 27.03], [5.91, 2.803, 27.015], [5.969, 4.328, 25.116], [4.043, 11.273, 29.032], [4.013, 1.186, 31.08], [5.96, 2.759, 31.117], [5.885, 4.209, 28.989], [4.001, 5.742, 25.012], [4.007, 7.098, 27.041], [5.946, 8.571, 27.026], [5.961, 9.898, 25.044], [4.001, 5.729, 29.09], [4.008, 7.069, 31.089], [5.908, 8.526, 31.107], [5.886, 9.803, 29.063]]}, "superlattice_after_relaxing": {"cell_A": [[7.99, 0.0, 0.0], [0.0, 11.3, 0.0], [0.0, 0.0, 32.085]], "symbols": ["Ge", "Ge", "Ge", "Ge", "Ge", "Ge", "Ge", "Ge", "Ge", "Ge", "Ge", "Ge", "Ge", "Ge", "Ge", "Ge", "Ge", "Ge", "Ge", "Ge", "Ge", "Ge", "Ge", "Ge", "Ge", "Ge", "Ge", "Ge", "Ge", "Ge", "Ge", "Ge", "Ge", "Ge", "Ge", "Ge", "Ge", "Ge", "Ge", "Ge", "Ge", "Ge", "Ge", "Ge", "Ge", "Ge", "Ge", "Ge", "Ge", "Ge", "Ge", "Ge", "Ge", "Ge", "Ge", "Ge", "Ge", "Ge", "Ge", "Ge", "Ge", "Ge", "Ge", "Ge", "Ga", "As", "Ga", "As", "In", "P", "In", "As", "Ga", "As", "Ga", "As", "In", "As", "Ga", "As", "Ga", "P", "Ga", "As", "Ga", "P", "In", "As", "Ga", "As", "Ga", "P", "Ga", "P", "Ga", "P", "Ga", "As", "Ga", "As", "In", "P", "In", "As", "Ga", "As", "Ga", "As", "In", "As", "Ga", "As", "Ga", "P", "Ga", "As", "Ga", "P", "In", "As", "Ga", "As", "Ga", "P", "Ga", "P", "Ga", "P"], "positions_A": [[7.99, -0.024, 1.027], [7.991, 1.508, 2.969], [1.995, 2.945, 3.025], [2.01, 4.36, 1.042], [7.99, 0.119, 4.993], [7.988, 1.515, 7.003], [1.998, 2.922, 7.033], [1.995, 4.326, 5.038], [7.99, 0.096, 8.995], [7.99, 1.512, 10.989], [1.998, 2.929, 11.024], [1.998, 4.339, 9.023], [7.991, 0.101, 12.981], [7.98, 1.439, 15.013], [1.994, 2.848, 14.967], [1.994, 4.349, 13.024], [7.988, 5.744, 1.074], [7.992, 7.183, 3.041], [1.994, 8.592, 3.038], [2.016, 9.885, 0.976], [7.989, 5.742, 5.017], [7.989, 7.166, 7.004], [1.998, 8.58, 7.011], [1.995, 10.007, 5.021], [7.988, 5.751, 8.999], [7.991, 7.162, 10.991], [1.998, 8.571, 11.012], [1.998, 9.985, 9.014], [7.986, 5.771, 12.993], [7.984, 7.11, 15.033], [1.995, 8.522, 14.98], [1.995, 9.986, 13.011], [3.996, 0.002, 1.002], [3.993, 1.529, 2.953], [5.994, 2.939, 3.034], [5.981, 4.362, 1.064], [3.994, 0.116, 4.974], [3.995, 1.511, 6.996], [5.99, 2.923, 7.032], [5.994, 4.326, 5.04], [3.994, 0.099, 9.0], [3.993, 1.507, 11.007], [5.99, 2.924, 11.014], [5.99, 4.339, 9.02], [3.994, 0.097, 13.012], [4.005, 1.454, 15.044], [5.995, 2.863, 14.938], [5.994, 4.352, 13.0], [3.999, 5.774, 1.014], [3.993, 7.197, 3.008], [5.995, 8.587, 3.019], [5.973, 9.885, 0.95], [3.995, 5.738, 4.986], [3.995, 7.162, 6.986], [5.99, 8.582, 7.011], [5.993, 10.005, 5.011], [3.995, 5.754, 8.994], [3.993, 7.157, 10.997], [5.99, 8.569, 11.033], [5.99, 9.983, 9.025], [3.998, 5.767, 13.008], [3.999, 7.127, 15.043], [5.993, 8.556, 15.049], [5.995, 9.989, 13.04], [7.935, 11.262, 16.953], [7.981, 1.383, 18.941], [2.094, 2.667, 18.942], [2.013, 4.186, 17.011], [7.947, 11.132, 21.026], [7.978, 1.195, 23.122], [2.032, 2.638, 23.021], [2.11, 4.124, 20.896], [7.987, 5.614, 16.951], [7.97, 7.111, 18.871], [2.034, 8.397, 18.936], [2.011, 9.903, 17.005], [7.989, 5.604, 20.963], [7.975, 7.065, 23.103], [2.075, 8.353, 23.042], [2.102, 9.692, 20.992], [4.049, 11.296, 17.008], [4.016, 1.252, 19.029], [5.907, 2.691, 18.93], [5.977, 4.188, 16.988], [4.042, 11.161, 20.997], [4.014, 1.096, 23.02], [5.964, 2.668, 23.017], [5.885, 4.13, 20.886], [3.997, 5.626, 16.957], [4.01, 6.985, 18.985], [5.948, 8.474, 18.962], [5.977, 9.886, 17.028], [4.001, 5.645, 21.038], [4.009, 6.969, 23.038], [5.912, 8.419, 23.04], [5.885, 9.691, 21.004], [7.939, 11.145, 25.025], [7.982, 1.37, 26.952], [2.092, 2.679, 26.974], [2.022, 4.221, 25.078], [7.949, 11.149, 29.073], [7.987, 1.251, 31.166], [2.044, 2.714, 31.136], [2.111, 4.092, 28.946], [7.985, 5.608, 25.061], [7.971, 7.113, 26.962], [2.033, 8.402, 26.992], [2.023, 9.81, 25.016], [7.99, 5.564, 29.029], [7.982, 7.107, 31.13], [2.09, 8.408, 31.111], [2.101, 9.705, 29.034], [4.044, 11.185, 25.041], [4.017, 1.257, 27.004], [5.911, 2.7, 26.984], [5.97, 4.222, 25.083], [4.04, 11.168, 28.997], [4.006, 1.136, 31.026], [5.952, 2.727, 31.16], [5.884, 4.092, 28.965], [4.002, 5.637, 25.003], [4.01, 7.001, 27.025], [5.95, 8.475, 26.98], [5.964, 9.802, 25.01], [4.0, 5.609, 29.06], [4.001, 6.98, 31.048], [5.896, 8.449, 31.039], [5.887, 9.705, 29.001]]}, "run_times": ["r²SCAN+rVV10 relaxation of a strained layer in VASP, 2 runs (4 to 32 atoms): 65 to 1,569 s each on 16 vCPUs (Intel Xeon).", "r²SCAN and HSE06 levels of a strained layer in VASP, 2 runs (4 to 32 atoms): 246 to 1,535 s each on 16 vCPUs (AMD EPYC, Intel Xeon).", "r²SCAN levels of a strained layer, without and with spin–orbit coupling, in VASP, 2 runs (4 to 32 atoms): 62 to 590 s each on 16 vCPUs (AMD EPYC, Intel Xeon).", "r²SCAN relaxation of the superlattice in VASP (128 atoms): 3,125 s on 60 vCPUs (Intel Xeon)."]}